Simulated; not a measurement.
{"series": "elimination from an adsorbed fragment, as the reaction changes (crystal: 3C-SiC; face: (001)-2×1; cover of the other sites: H; site: the two atoms of one dimer)", "what_changes": "the reaction", "about": "These values are gathered from the members' own records, and the series may have further members that aren't given here. A pair of members is compared in the methods that have both. The methods disagree on it if two put it in opposite orders, each by more than any stated margin, and it's otherwise too close to tell if one is within that margin. Signs are counted likewise. A percentage is null where the mean size is within the margin. Agreement between methods doesn't show that they're right.", "quantities": [{"quantity": "the barrier from the lowest earlier minimum on the surface to the saddle, in eV", "methods_and_checks": ["Plane-wave PAW DFT on slabs in the DFT code, with no zero-point terms. A learned potential proposed the structures, r²SCAN+rVV10 converged them, and any other method is a single point on those. This sort of step hasn't been checked against measurements. Where 17 of our saddles' energies from the gas were set against experiments, mostly for small molecules on silicon and metals, r²SCAN+rVV10 was off by 0.38 eV on average (70% of their mean size), and too low in 16. On the same structures the error was 0.30 eV (55%) in rev-vdW-DF2, 0.28 eV (51%) in RPBE. RPBE has no dispersion term, so can put a state that dispersion binds, as it does a large adsorbed molecule, far too high. The methods' agreement is therefore also counted without it."], "members": [{"member": "CH₃* + H* → CH₂* + H₂(g), at the two atoms of one dimer (Si–CH₃ and Si–H)", "note": "Its own record lists a doubt.", "r²SCAN+rVV10": 3.53, "HSE06-D3(BJ)": 3.75, "rev-vdW-DF2": 3.31, "RPBE": 3.35, "ωB97M-V": 4.05}, {"member": "SiH₂Cl* + H* → SiH₂* + HCl(g), at the two atoms of one dimer (Si–SiH₂Cl and Si–H)", "note": "Its own record lists a doubt.", "r²SCAN+rVV10": 2.75, "HSE06-D3(BJ)": 2.87, "rev-vdW-DF2": 2.53, "RPBE": 2.62, "ωB97M-V": 3.18}, {"member": "SiH₃* + H* → SiH₂* + H₂(g), at the two atoms of one dimer (Si–SiH₃ and Si–H)", "note": "Its own record lists a doubt.", "r²SCAN+rVV10": 2.9, "HSE06-D3(BJ)": 2.99, "rev-vdW-DF2": 2.63, "RPBE": 2.69}], "agreement": {"margin": 0.03, "all methods but RPBE": {"on_each_member's_sign": {"agree": 3, "disagree": 0}, "on_each_pair's_order": {"agree": 3, "disagree": 0}}, "all methods": {"on_each_member's_sign": {"agree": 3, "disagree": 0}, "on_each_pair's_order": {"agree": 3, "disagree": 0}}, "HSE06-D3(BJ) against r²SCAN+rVV10": {"on_each_member's_sign": {"agree": 3, "disagree": 0}, "on_each_pair's_order": {"agree": 3, "disagree": 0}, "mean_difference": 0.143, "mean_absolute_difference_as_percent_of_the_mean_size": 4.7, "mean_absolute_difference_in_changes_between_members_as_percent_of_their_mean_size": 16.7}, "rev-vdW-DF2 against r²SCAN+rVV10": {"on_each_member's_sign": {"agree": 3, "disagree": 0}, "on_each_pair's_order": {"agree": 3, "disagree": 0}, "mean_difference": -0.237, "mean_absolute_difference_as_percent_of_the_mean_size": 7.7, "mean_absolute_difference_in_changes_between_members_as_percent_of_their_mean_size": 6.4}, "ωB97M-V against r²SCAN+rVV10": {"on_each_member's_sign": {"agree": 2, "disagree": 0}, "on_each_pair's_order": {"agree": 1, "disagree": 0}, "mean_difference": 0.475, "mean_absolute_difference_as_percent_of_the_mean_size": 15.1, "mean_absolute_difference_in_changes_between_members_as_percent_of_their_mean_size": 11.5}, "RPBE against r²SCAN+rVV10": {"on_each_member's_sign": {"agree": 3, "disagree": 0}, "on_each_pair's_order": {"agree": 3, "disagree": 0}, "mean_difference": -0.173, "mean_absolute_difference_as_percent_of_the_mean_size": 5.7, "mean_absolute_difference_in_changes_between_members_as_percent_of_their_mean_size": 10.3}}}, {"quantity": "the largest rise on the whole way from the reactants to the products, any desorption included, in eV", "methods_and_checks": ["Plane-wave PAW DFT on slabs in the DFT code, with no zero-point terms. A learned potential proposed the structures, r²SCAN+rVV10 converged them, and any other method is a single point on those. This sort of step hasn't been checked against measurements. Where 17 of our saddles' energies from the gas were set against experiments, mostly for small molecules on silicon and metals, r²SCAN+rVV10 was off by 0.38 eV on average (70% of their mean size), and too low in 16. On the same structures the error was 0.30 eV (55%) in rev-vdW-DF2, 0.28 eV (51%) in RPBE. RPBE has no dispersion term, so can put a state that dispersion binds, as it does a large adsorbed molecule, far too high. The methods' agreement is therefore also counted without it."], "members": [{"member": "CH₃* + H* → CH₂* + H₂(g), at the two atoms of one dimer (Si–CH₃ and Si–H)", "note": "Its own record lists a doubt.", "r²SCAN+rVV10": 3.53, "HSE06-D3(BJ)": 3.75, "rev-vdW-DF2": 3.31, "RPBE": 3.35, "ωB97M-V": 4.05}, {"member": "SiH₂Cl* + H* → SiH₂* + HCl(g), at the two atoms of one dimer (Si–SiH₂Cl and Si–H)", "note": "Its own record lists a doubt.", "r²SCAN+rVV10": 2.75, "HSE06-D3(BJ)": 2.87, "rev-vdW-DF2": 2.53, "RPBE": 2.62, "ωB97M-V": 3.18}, {"member": "SiH₃* + H* → SiH₂* + H₂(g), at the two atoms of one dimer (Si–SiH₃ and Si–H)", "note": "Its own record lists a doubt.", "r²SCAN+rVV10": 2.9, "HSE06-D3(BJ)": 2.99, "rev-vdW-DF2": 2.63, "RPBE": 2.69}], "agreement": {"margin": 0.03, "all methods but RPBE": {"on_each_member's_sign": {"agree": 3, "disagree": 0}, "on_each_pair's_order": {"agree": 3, "disagree": 0}}, "all methods": {"on_each_member's_sign": {"agree": 3, "disagree": 0}, "on_each_pair's_order": {"agree": 3, "disagree": 0}}, "HSE06-D3(BJ) against r²SCAN+rVV10": {"on_each_member's_sign": {"agree": 3, "disagree": 0}, "on_each_pair's_order": {"agree": 3, "disagree": 0}, "mean_difference": 0.143, "mean_absolute_difference_as_percent_of_the_mean_size": 4.7, "mean_absolute_difference_in_changes_between_members_as_percent_of_their_mean_size": 16.7}, "rev-vdW-DF2 against r²SCAN+rVV10": {"on_each_member's_sign": {"agree": 3, "disagree": 0}, "on_each_pair's_order": {"agree": 3, "disagree": 0}, "mean_difference": -0.237, "mean_absolute_difference_as_percent_of_the_mean_size": 7.7, "mean_absolute_difference_in_changes_between_members_as_percent_of_their_mean_size": 6.4}, "ωB97M-V against r²SCAN+rVV10": {"on_each_member's_sign": {"agree": 2, "disagree": 0}, "on_each_pair's_order": {"agree": 1, "disagree": 0}, "mean_difference": 0.475, "mean_absolute_difference_as_percent_of_the_mean_size": 15.1, "mean_absolute_difference_in_changes_between_members_as_percent_of_their_mean_size": 11.5}, "RPBE against r²SCAN+rVV10": {"on_each_member's_sign": {"agree": 3, "disagree": 0}, "on_each_pair's_order": {"agree": 3, "disagree": 0}, "mean_difference": -0.173, "mean_absolute_difference_as_percent_of_the_mean_size": 5.7, "mean_absolute_difference_in_changes_between_members_as_percent_of_their_mean_size": 10.3}}}, {"quantity": "the reaction energy, in eV", "methods_and_checks": ["Plane-wave PAW DFT on slabs in the DFT code, with no zero-point terms. A learned potential proposed the structures, r²SCAN+rVV10 converged them, and any other method is a single point on those. This sort of step hasn't been checked against measurements. Where 17 of our saddles' energies from the gas were set against experiments, mostly for small molecules on silicon and metals, r²SCAN+rVV10 was off by 0.38 eV on average (70% of their mean size), and too low in 16. On the same structures the error was 0.30 eV (55%) in rev-vdW-DF2, 0.28 eV (51%) in RPBE. RPBE has no dispersion term, so can put a state that dispersion binds, as it does a large adsorbed molecule, far too high. The methods' agreement is therefore also counted without it."], "members": [{"member": "CH₃* + H* → CH₂* + H₂(g), at the two atoms of one dimer (Si–CH₃ and Si–H)", "note": "Its own record lists a doubt.", "r²SCAN+rVV10": 2.25, "HSE06-D3(BJ)": 2.52, "rev-vdW-DF2": 2.02, "RPBE": 2.01, "ωB97M-V": 2.69}, {"member": "SiH₂Cl* + H* → SiH₂* + HCl(g), at the two atoms of one dimer (Si–SiH₂Cl and Si–H)", "note": "Its own record lists a doubt.", "r²SCAN+rVV10": 2.72, "HSE06-D3(BJ)": 2.85, "rev-vdW-DF2": 2.49, "RPBE": 2.23, "ωB97M-V": 3.07}, {"member": "SiH₃* + H* → SiH₂* + H₂(g), at the two atoms of one dimer (Si–SiH₃ and Si–H)", "note": "Its own record lists a doubt.", "r²SCAN+rVV10": 1.88, "HSE06-D3(BJ)": 1.98, "rev-vdW-DF2": 1.77, "RPBE": 1.62}], "agreement": {"margin": 0.03, "all methods but RPBE": {"on_each_member's_sign": {"agree": 3, "disagree": 0}, "on_each_pair's_order": {"agree": 3, "disagree": 0}}, "all methods": {"on_each_member's_sign": {"agree": 3, "disagree": 0}, "on_each_pair's_order": {"agree": 3, "disagree": 0}}, "HSE06-D3(BJ) against r²SCAN+rVV10": {"on_each_member's_sign": {"agree": 3, "disagree": 0}, "on_each_pair's_order": {"agree": 3, "disagree": 0}, "mean_difference": 0.167, "mean_absolute_difference_as_percent_of_the_mean_size": 7.3, "mean_absolute_difference_in_changes_between_members_as_percent_of_their_mean_size": 20.2}, "rev-vdW-DF2 against r²SCAN+rVV10": {"on_each_member's_sign": {"agree": 3, "disagree": 0}, "on_each_pair's_order": {"agree": 3, "disagree": 0}, "mean_difference": -0.19, "mean_absolute_difference_as_percent_of_the_mean_size": 8.3, "mean_absolute_difference_in_changes_between_members_as_percent_of_their_mean_size": 14.3}, "ωB97M-V against r²SCAN+rVV10": {"on_each_member's_sign": {"agree": 2, "disagree": 0}, "on_each_pair's_order": {"agree": 1, "disagree": 0}, "mean_difference": 0.395, "mean_absolute_difference_as_percent_of_the_mean_size": 15.9, "mean_absolute_difference_in_changes_between_members_as_percent_of_their_mean_size": 19.1}, "RPBE against r²SCAN+rVV10": {"on_each_member's_sign": {"agree": 3, "disagree": 0}, "on_each_pair's_order": {"agree": 3, "disagree": 0}, "mean_difference": -0.33, "mean_absolute_difference_as_percent_of_the_mean_size": 14.5, "mean_absolute_difference_in_changes_between_members_as_percent_of_their_mean_size": 29.8}}}]}